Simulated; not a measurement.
{"formula": "Sr2GeTe2S2", "space_group": "P2_1/m", "property": "electric field gradients and quadrupole couplings", "method": {"name": "r²SCAN+rVV10", "program": "dft", "known_error": "In our tests on 74 crystals, 83 quadrupole couplings of various elements lay typically 10% from the measured ones, and within 25% four times in five, though small ones can be far off."}, "notes": ["The gradients are for atoms at rest. Vzz is the tensor's principal value of largest size. A coupling is the size of eQVzz/h, for the isotope's tabulated quadrupole moment Q (Stone, IAEA, INDC(NDS)-0833, 2021). A site's number counts its element's sites in the structure's order.", "Spin–orbit coupling is left out, which can move the gradients at and beside Te. In our tests it moved some heavy elements' by next to nothing, and Bi's in Bi₂Se₃ by over half.", "The remaining notes are on the crystal's structure and ground state.", "Without spin–orbit coupling, a narrow gap in r²SCAN+rVV10 of a compound of Sb, Te, Hg or Tl can be too wide as well as too narrow."], "values": {"sites": {"Sr1": {"Vzz_1e21_V_per_m2": -2.53, "asymmetry": 0.58, "isotope": "87Sr", "quadrupole_coupling_size_MHz": 18.7, "highest_NQR_line_MHz": 3.03}, "Sr2": {"Vzz_1e21_V_per_m2": 3.83, "asymmetry": 0.58, "isotope": "87Sr", "quadrupole_coupling_size_MHz": 28.3, "highest_NQR_line_MHz": 4.58}, "Ge": {"Vzz_1e21_V_per_m2": -1.45, "asymmetry": 0.15, "isotope": "73Ge", "quadrupole_coupling_size_MHz": 6.87, "highest_NQR_line_MHz": 1.14}, "Te1": {"Vzz_1e21_V_per_m2": 55.4, "asymmetry": 0.15}, "Te2": {"Vzz_1e21_V_per_m2": 56.0, "asymmetry": 0.08}, "S": {"Vzz_1e21_V_per_m2": 12.6, "asymmetry": 0.1, "Vzz_axis": "towards a neighbouring Ge", "isotope": "33S", "quadrupole_coupling_size_MHz": 21.2, "highest_NQR_line_MHz": 10.6}}}, "structure": {"cell": {"a": 7.213, "b": 6.843, "c": 8.517, "beta": 106.97}, "sites": [["Sr", "2e", 0.2187, 0.25, 0.0581], ["Sr", "2e", 0.19, 0.25, 0.5451], ["Ge", "2e", 0.7713, 0.25, 0.1885], ["Te", "2e", 0.6071, 0.25, 0.417], ["Te", "2e", 0.5932, 0.25, 0.882], ["S", "4f", 0.0176, 0.5025, 0.7599]], "relaxed_in": "r²SCAN+rVV10", "starting_structure": "a guess, made by putting other elements into a known structure and scaling its cell"}, "ground_state": {"method": "r²SCAN+rVV10", "program": "dft", "energy_above_hull_meV_per_atom": 17, "magnetic_order": "none"}, "notes_on_the_results": {"notes": ["Among the atoms of S, Vzz lies along 2 different directions.", "By Löwdin's projections, S's p orbital along the axis of Vzz holds 1.31 electrons, and the two across it 1.68 each on average. These counts move charge from anions to cations, so they compare only between sites with like neighbours, and to about 0.03 electron. In our tests such counts followed large changes of a gradient, but not always those of about 10%."]}, "run_times": {"this_property": ["r²SCAN+rVV10 single point with electric field gradients (14 atoms, 96 k-points): 12 s on 16 vCPUs (AMD EPYC).", "r²SCAN+rVV10 single point (14 atoms, 96 k-points): 12 s on 16 vCPUs (AMD EPYC).", "Together these used 6.4 vCPU-minutes."]}}